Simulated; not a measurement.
{"formula": "CaCuO2", "space_group": "Cmcm", "property": "Bader charges", "method": {"name": "r²SCAN+U (U = 3 eV on Cu), with Bader's analysis of the density", "program": "our DFT code", "known_error": "In our tests on over 100 crystals, our DFT code's and VASP's mean charges of an element differed by 0.01 e in the median, and by about 0.3 e at most, in perchlorates, where our DFT code's match a calculation with all the electrons."}, "notes": ["Sites are numbered by element in the order of the structure's list, and are given only where an element's atoms differ by 0.05 e or more.", "A Bader charge is not an oxidation state: in a salt it's usually smaller, and in an alloy it also counts how the atoms share the space.", "Our own script averages the atoms' charges, and gives any maximum of the density on a bond between two like atoms of a non-metal or metalloid to those atoms.", "The remaining notes are on the crystal's structure and ground state.", "In our tests on ten oxides and oxychlorides of divalent Cu, the gap in r²SCAN with a U missed measured ones by 0.4 eV on average, and was from 1.0 too narrow to 0.4 too wide.", "r²SCAN+U can choose the wrong magnetic order, or give one to a crystal that really has none."], "caution": "The crystal's structure or ground state is in some doubt; see the notes after the results.", "structure": {"cell": {"a": 3.296, "b": 15.853, "c": 3.825}, "sites": [["Ca", "4c", 0, 0.1722, 0.25], ["Cu", "4c", 0, 0.4376, 0.25], ["O", "4c", 0, 0.3166, 0.25], ["O", "4c", 0, 0.5595, 0.25]], "relaxed_in": "r²SCAN+U (U = 3 eV on Cu)", "starting_structure": "a calculated one from the Alexandria database"}, "values": {"mean_charges_e": {"Ca": 1.57, "Cu": 1.05, "O": -1.31}, "charges_of_unlike_sites_e": {"O1": -1.39, "O2": -1.22}, "mean_basin_volumes_Å3": {"Ca": 11.6, "Cu": 11.4, "O": 13.5}}, "ground_state": {"method": "r²SCAN+U", "program": "our DFT code", "energy_above_hull_meV_per_atom": 18, "magnetic_order": "antiferromagnetic"}, "notes_on_the_results": {"notes": ["The remaining notes are on the crystal's structure and ground state.", "Another structure of this formula, one from the Materials Project in space group P4/mmm, lies 5 meV per atom below the crystal."]}, "run_times": {"this_property": ["Our DFT code, r²SCAN+U single point with Bader charges (16 atoms, 216 k-points, spin-polarised): 31 s on 16 vCPUs (AMD EPYC)."]}}